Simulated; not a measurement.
{"formula": "CaFe2O4", "space_group": "I4_1/amd", "property": "Bader charges", "method": {"name": "r²SCAN+U (U = 2.5 eV on Fe), with Bader's analysis of the density", "program": "our DFT code", "known_error": "In our tests on over 100 crystals, our DFT code's and VASP's mean charges of an element differed by 0.01 e in the median, and by about 0.3 e at most, in perchlorates, where our DFT code's match a calculation with all the electrons."}, "notes": ["A Bader charge is not an oxidation state: in a salt it's usually smaller, and in an alloy it also counts how the atoms share the space.", "Our own script averages the atoms' charges, and gives any maximum of the density on a bond between two like atoms of a non-metal or metalloid to those atoms.", "The remaining notes are on the crystal's structure and ground state.", "In our tests on oxides, the gap in r²SCAN with a U missed measured ones by 0.5 eV on average, and was about as often too wide as too narrow.", "r²SCAN+U can choose the wrong magnetic order, or give one to a crystal that really has none."], "caution": "The crystal's structure or ground state is in some doubt; see the notes after the results.", "values": {"mean_charges_e": {"Ca": 1.56, "Fe": 1.91, "O": -1.35}, "mean_basin_volumes_Å3": {"Ca": 13.0, "Fe": 8.0, "O": 14.1}}, "structure": {"origin_choice": 2, "cell": {"a": 6.252, "c": 8.735}, "sites": [["Ca", "4a", 0, 0.75, 0.125], ["Fe", "8d", 0, 0, 0.5], ["O", "16h", 0, 0.0373, 0.2667]], "relaxed_in": "r²SCAN+U (U = 2.5 eV on Fe)", "starting_structure": "a calculated one from the Materials Project"}, "ground_state": {"method": "r²SCAN+U", "program": "our DFT code", "energy_above_hull_meV_per_atom": 84, "magnetic_order": "antiferromagnetic"}, "notes_on_the_results": {"notes": ["The remaining notes are on the crystal's structure and ground state.", "The crystal's relaxation began in space group P-1 with 14 atoms in the primitive cell, and ended within 0.03 Å of the higher symmetry of space group I4_1/amd.", "The crystal lies 84 meV per atom above another structure of this formula, one from the Materials Project in space group Pnma."]}, "run_times": {"this_property": ["Our DFT code, r²SCAN+U single point with Bader charges (28 atoms, 108 k-points, spin-polarised): 58 s on 16 vCPUs (Intel Xeon)."]}}